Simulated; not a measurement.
{"formula": "ZrTi2Rh3", "space_group": "P4/mmm", "property": "magnetic moments under pressure", "method": {"name": "r²SCAN, from cells of slightly less and more volume with the shape and atoms relaxed, at 0 K", "program": "dft", "known_error": "In our tests of r²SCAN on three strongly magnetic metals, the net moment's fall with pressure was within 12% of the measured one in two of them, but three times too small in YFe₂, and in 29 crystals whose d ln m/d ln V was 1 or more, another meta-GGA found no magnetic order in half, and typically differed by a factor of two in the rest."}, "caution": "The crystal's structure or ground state is in some doubt; see the notes after the results.", "values": {"log_moment_slope_with_log_volume": null, "hydrostatic_bulk_modulus_GPa": 183}, "structure": {"cell": {"a": 3.035, "c": 10.214}, "sites": [["Zr", "1a", 0, 0, 0], ["Ti", "2g", 0, 0, 0.3412], ["Rh", "1d", 0.5, 0.5, 0.5], ["Rh", "2h", 0.5, 0.5, 0.2006]], "relaxed_in": "r²SCAN", "starting_structure": "a calculated one from the Alexandria database"}, "ground_state": {"method": "r²SCAN", "program": "dft", "energy_above_hull_meV_per_atom": 28, "magnetic_order": "ferromagnetic", "kind_of_order_is_decided_in_this_method": false}, "notes_on_the_results": {"notes": ["With 2% less and more volume (steps of 0.02 in ln V), and the shape and atoms relaxed, in the same magnetic order, the pressure changes by +3.80 and −3.54 GPa, which is a bulk modulus of 183 GPa. Each 1% of volume changes a by 0.38% and c by 0.24%.", "The moments are too weak for a slope, at 0.049 μB per atom. From the squeezed cell to the stretched one, the integral of the spin density's size is 0.000, 0.049 and 0.059 μB per atom.", "The remaining notes are on the crystal's structure and ground state.", "The magnetic order is undecided, since the lowest states are too close to rank with confidence. DFT often gives a metal weak moments that the real one lacks, so this one's may not be real."]}, "run_times": {"this_property": ["r²SCAN relaxation in a fixed cell, 9 runs (6 atoms, 972 k-points, spin-polarised): from 20 s to 28 s (both of those: 3 steps) on 16 vCPUs (AMD EPYC), summing to 3.5 min."]}}